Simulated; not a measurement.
{"formula": "La3Rh7Pd2", "space_group": "R-3m", "property": "relaxed structure and formation energy", "method": {"name": "r²SCAN", "program": "dft", "known_error": "On alloys and other crystals with few anions or none in our tests, it missed measured formation enthalpies by 0.05 eV per atom and volumes by 1.5% on average. Its competing phases and elements may have used any of our builds. Put on one zero, their energies agreed within 0.13 meV per atom in nine of ten, but about one magnetic run in fifty ended in another state."}, "notes": ["A learned potential took the relaxation's first steps, and DFT finished it. No distortion of lower symmetry was looked for, except any that an order of spins or orbitals brings, so the crystal may be unstable against one.", "The hull is built from a list of measured and predicted phases of these elements, in the same method. Most of those were relaxed by a learned potential and then loosely by DFT, which in a few left the potential's cell as it was.", "In our tests the cohesive energies of 22 transition metals missed by 0.4 eV per atom on average, and a compound carries its elements' errors in proportion.", "The states at the Fermi level are averaged over about 0.1 eV.", "A label such as La1 counts that element's sites, in the structure's order.", "The formation energy is relative to double hcp La, fcc Rh and fcc Pd (ferromagnetic in r²SCAN, unlike the real metal; the moments lower that metal by about 10 meV per Pd atom).", "Our list of phases has no other structure of this formula, so none was compared."], "structure": {"cell": {"a": 5.337, "c": 26.634}, "sites": [["La", "3a", 0, 0, 0], ["La", "6c", 0, 0, 0.1386], ["Rh", "3b", 0, 0, 0.5], ["Rh", "18h", 0.1659, 0.8341, 0.2501], ["Pd", "6c", 0, 0, 0.333]], "relaxed_in": "r²SCAN", "before_relaxation": {"source": "a calculated one from the Alexandria database", "space_group": "R-3m", "cell": {"a": 5.368, "c": 26.908}, "sites": [["La", "3a", 0, 0, 0], ["La", "6c", 0, 0, 0.1391], ["Rh", "3b", 0, 0, 0.5], ["Rh", "18h", 0.1659, 0.8341, 0.2498], ["Pd", "6c", 0, 0, 0.333]]}}, "values": {"formation_energy_eV_per_atom": -0.599, "energy_above_hull_meV_per_atom": 13, "cohesive_energy_eV_per_atom": 5.44, "band_gap_eV": 0.0, "states_at_fermi_level_per_eV_per_atom": 0.78, "unenhanced_sommerfeld_coefficient_mJ_per_K2_per_mol_of_atoms": 1.84, "density_g_per_cm3": 10.24, "volume_Å3_per_atom": 18.25, "magnetic_order": "none", "dimensions_of_bonding": 3, "is_polar": false, "nearest_neighbours_Å": {"Rh–Rh": 2.66, "Rh–Pd": 2.69, "La–Rh": 3.05, "La–Pd": 3.08}, "neighbours": {"La1": "6 Pd at 3.08 Å, 12 Rh at 3.47 Å and 2 La at 3.69 Å", "La2": "12 Rh (6 at 3.05, 3 at 3.17 and 3 at 3.34 Å) and 4 La (3 at 3.43 and 1 at 3.69 Å)", "Rh1": "6 Rh at 2.71 Å and 6 La at 3.17 Å [icosahedron]", "Rh2": "5 Rh (2 at 2.66, 2 at 2.68 and 1 at 2.71 Å), 2 Pd at 2.69 and 2.71 Å and 5 La (2 at 3.05, 1 at 3.34 and 2 at 3.47 Å) [icosahedron]", "Pd": "6 Rh (3 at 2.69 and 3 at 2.71 Å), 3 La at 3.08 Å and 3 Pd at 3.08 Å"}, "lowest_mixture_of_other_formulas": [{"formula": "LaRh3", "space_group": "P6_3/mmc", "share_of_atoms": 0.778, "formation_energy_eV_per_atom": -0.553, "structure_is_from": "the Materials Project"}, {"formula": "LaPd3", "space_group": "Pm-3m", "share_of_atoms": 0.222, "formation_energy_eV_per_atom": -0.82, "structure_is_from": "the Materials Project"}], "energy_above_that_mixture_meV_per_atom": 13}, "notes_on_the_results": {"notes": ["The relaxed crystal is itself among the listed phases, one from Alexandria.", "No lower state came from starting with parallel or opposed spins."]}, "run_times": {"relaxation_and_ground_state": ["The learned potential PET-MAD, first guess at the structure, which DFT may not use (12 atoms): 17 s on 4 vCPUs (AMD EPYC).", "r²SCAN single point, 12 runs: from 9 s (12 atoms, 49 k-points, spin-polarised) to 2.6 min (24 atoms, 100 k-points, spin-polarised, light settings) on 4 vCPUs, summing to 7.8 min.", "r²SCAN relaxation, 2 runs (12 atoms): 21 s (500 k-points, 4 steps) and 26 s (196 k-points, 5 steps) on 4 vCPUs.", "r²SCAN single point with band energies (12 atoms, 242 k-points, bands at 98 k-points): 37 s on 4 vCPUs (AMD EPYC).", "Together these used 38 vCPU-minutes."]}}